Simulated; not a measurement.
{"formula": "RuGa2", "space_group": "Fddd", "property": "Seebeck coefficient against doping and temperature", "of": {"carriers": "holes"}, "method": {"name": "Boltzmann equation at a constant relaxation time, on HSE06's bands with spin–orbit coupling, as our own script fitted them to its levels and r²SCAN's", "program": "The DFT code and BoltzTraP2 26.3.1", "known_error": "In our tests on 16 doped crystals with gaps under 1 eV in r²SCAN, it missed 66 measured coefficients by 20 μV/K in the median, and nine in ten by under 70."}, "notes": ["BoltzTraP2 interpolated the bands from 460 k-points that symmetry leaves distinct, and misses further points near the edges by about 1 meV.", "In an intermetallic compound of a transition metal, HSE06 can make the gap far too wide.", "Each mass is that of one parabolic band with as many holes and the same conductivity or Seebeck coefficient. Those are of the holes alone, and count the undoped crystal's own among them.", "The values without an axis are for grains of all orientations side by side.", "While one sign of carrier conducts, the coefficient depends on how the relaxation time changes with energy, and not on its length. The second set of values has scattering in proportion to the density of states, which in doped crystals missed measurements by more, nearly always falling short, and sometimes had the wrong sign.", "Doping only moves the Fermi level in the static crystal's bands, which is crude at 10²¹ per cm³. Phonon drag and polarons are left out, and whether the crystal can be so doped or so heated isn't calculated.", "The remaining notes are on the crystal's structure and ground state.", "In an intermetallic compound, boride, carbide or silicide of a transition metal, the gap in r²SCAN can be too wide as well as too narrow."], "caution": "Some of these results are doubtful; see the notes after them.", "values": {"net_doping_per_cm3": [1e+18, 1e+19, 1e+20, 1e+21], "seebeck_coefficient_microvolt_per_K": {"300 K": [289, 117, 52, null], "600 K": [376, 202, 96, null], "900 K": [272, 261, 139, null]}, "seebeck_coefficient_with_scattering_by_density_of_states_microvolt_per_K": {"300 K": [241, 80, 13, null], "600 K": [320, 139, 29, null], "900 K": [277, 182, 50, null]}, "seebeck_coefficient_by_axis_microvolt_per_K": {"a": {"300 K": [290, 117, 44, null], "600 K": [377, 198, 84, null], "900 K": [306, 255, 127, null]}, "b": {"300 K": [289, 118, 57, null], "600 K": [376, 206, 105, null], "900 K": [242, 268, 153, null]}, "c": {"300 K": [289, 117, 60, null], "600 K": [375, 207, 106, null], "900 K": [239, 266, 146, null]}}, "conductivity_over_relaxation_time_1e18_per_ohm_m_s": {"300 K": [0.15, 1.4, 12, null], "600 K": [0.14, 1.3, 12, null], "900 K": [0.46, 1.4, 11, null]}, "conductivity_over_relaxation_time_by_axis_1e18_per_ohm_m_s": {"a": {"300 K": [0.23, 2.2, 17, null], "600 K": [0.23, 2.1, 17, null], "900 K": [0.66, 2.0, 16, null]}, "b": {"300 K": [0.1, 0.98, 9.1, null], "600 K": [0.1, 0.94, 9.1, null], "900 K": [0.34, 0.99, 9.0, null]}, "c": {"300 K": [0.11, 1.0, 9.9, null], "600 K": [0.11, 1.0, 10, null], "900 K": [0.37, 1.1, 9.7, null]}}, "undoped_seebeck_coefficient_microvolt_per_K": {"600 K": 372, "900 K": 251}, "undoped_seebeck_coefficient_with_scattering_by_density_of_states_microvolt_per_K": {"600 K": 450, "900 K": 291}, "undoped_seebeck_coefficient_by_axis_microvolt_per_K": {"a": {"600 K": 445, "900 K": 302}, "b": {"600 K": 310, "900 K": 207}, "c": {"600 K": 296, "900 K": 204}}, "undoped_conductivity_over_relaxation_time_1e18_per_ohm_m_s": {"600 K": 0.034, "900 K": 0.4}, "undoped_conductivity_over_relaxation_time_by_axis_1e18_per_ohm_m_s": {"a": {"600 K": 0.05, "900 K": 0.56}, "b": {"600 K": 0.025, "900 K": 0.3}, "c": {"600 K": 0.027, "900 K": 0.32}}, "undoped_carriers_of_each_sign_per_cm3": {"600 K": 2.2e+17, "900 K": 2.7e+18}, "fermi_level_below_the_valence_band_top_eV": {"300 K": [-0.02, 0.07, 0.31, null], "600 K": [-0.09, 0.04, 0.29, null], "900 K": [-0.11, -0.01, 0.26, null]}, "conductivity_mass_in_electron_masses": {"300 K": [0.19, 0.2, 0.23, null], "600 K": [0.2, 0.21, 0.23, null], "900 K": [0.22, 0.22, 0.25, null]}, "seebeck_mass_in_electron_masses": {"300 K": [0.2, 0.2, 0.38, null], "600 K": [0.22, 0.23, 0.37, null], "900 K": [0.26, 0.28, 0.39, null]}, "highest_power_factor_over_relaxation_time_1e10_W_per_m_K2_s": {"300 K": 3.5, "600 K": 12, "900 K": 33}, "doping_at_that_power_factor_per_cm3": {"300 K": 1e+20, "600 K": 3e+20, "900 K": 4e+20}, "seebeck_coefficient_at_that_power_factor_microvolt_per_K": {"300 K": 45, "600 K": 60, "900 K": 96}, "with_a_coefficient_of_at_least_100_microvolt_per_K": {"highest_power_factor_over_relaxation_time_1e10_W_per_m_K2_s": {"300 K": 2.0, "600 K": 10, "900 K": 30}, "doping_at_that_power_factor_per_cm3": {"300 K": 7e+18, "600 K": 9e+19, "900 K": 3e+20}, "seebeck_coefficient_at_that_power_factor_microvolt_per_K": {"300 K": 136, "600 K": 100, "900 K": 100}}, "gap_of_these_bands_eV": 0.59}, "structure": {"origin_choice": 2, "cell": {"a": 4.726, "b": 8.186, "c": 8.682}, "sites": [["Ru", "8a", 0.125, 0.125, 0.125], ["Ga", "16f", 0.125, 0.4556, 0.125]], "relaxed_in": "r²SCAN", "starting_structure": "a calculated one from the Materials Project"}, "ground_state": {"method": "r²SCAN", "program": "dft", "energy_above_hull_meV_per_atom": 0, "magnetic_order": "none"}, "notes_on_the_results": {"notes": ["The bands are r²SCAN's, corrected by a fit to HSE06's own levels at 60 k-points. Near the edges the fit misses a point that is left out of it by about 8 meV, on average.", "The bands have a gap of 0.59 eV, against a gap of 0.27 eV in r²SCAN with spin–orbit coupling. HSE06 was made self-consistent on a thin k-mesh, which can widen a narrow gap by about 0.05 eV.", "Within 0.3 eV of their top, the valence bands have maxima at Γ (one valley) and at a point near k = (0, 0, 0.56) (2 valleys, 0.24 eV lower). Here k is in the reciprocal axes of the conventional cell. Valleys with a barrier of under 15 meV between them count as one.", "The undoped crystal's own electrons and holes change the coefficient by 10 μV/K or more up to 10¹⁸ per cm³ at 600 K and up to 10¹⁹ at 900 K, and the second set's often at heavier doping and lower temperature too. Those values hang on the gap, and on giving electrons and holes the same relaxation time.", "The undoped values hang on the gap, and the coefficient above all on the assumption that electrons and holes have the same relaxation time. At 300 K the gap is too wide for the sums to give them.", "A null Seebeck coefficient at one doping is where the Fermi level would lie over 0.5 eV beyond the gap, which wasn't calculated.", "The highest power factor is sought among the dopings of 10¹⁷ to 10²¹ per cm³ that give the coefficient the carriers' own sign, and leave the Fermi level within 0.5 eV of the gap. At 600 and 900 K it is still rising at one of those limits. At 300, 600 and 900 K its coefficient is under 100 μV/K in size, so the carriers' own conduction of heat would leave a poor thermoelectric."]}, "run_times": {"this_property": ["r²SCAN+SOC single point with band energies, 5 runs (6 atoms, 6×6×6 k-mesh): from 11 s (bands at 95 k-points) to 19 s (bands at 127 k-points) on 16 vCPUs (AMD EPYC), summing to 65 s.", "r²SCAN+SOC single point with band energies, 2 runs (6 atoms, 6×6×6 k-mesh): 14 s (bands at 12 k-points) and 14 s (bands at 26 k-points) on 4 vCPUs (AMD EPYC).", "Gaussian-process model of a hybrid's correction to the bands, 3 runs: 1 to 2 s each on 4 vCPUs (AMD EPYC), summing to 4 s.", "HSE06+SOC single point with band energies, 2 runs (6 atoms, 45 k-points, light settings): 56 s (bands at 20 k-points) and 58 s (bands at 28 k-points) on 16 vCPUs (AMD EPYC).", "BoltzTraP2, band interpolation and Boltzmann transport (6 atoms, 5 bands, 460 irreducible k-points): 9 s on 4 vCPUs (AMD EPYC).", "BoltzTraP2, band interpolation and search for valleys (6 atoms, 5 bands, 460 irreducible k-points): 6 s on 4 vCPUs (AMD EPYC).", "Together these used 51 vCPU-minutes."]}}